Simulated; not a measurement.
{"material": "amorphous Ta₀.₈Mg₀.₂O₁.₆N₀.₄ on GaN", "family": "amorphous insulators on GaN and silicon carbide", "design": {"channel": "GaN", "host": "Ta", "guest": "Mg", "share": 0.2, "nitrogen": 0.2}, "what": "one periodic stack of amorphous Ta₀.₈Mg₀.₂O₁.₆N₀.₄ and GaN(0001), with two interfaces", "formula": "Ga120Mg7Ta28H18N136O62", "method": "Quenched from the melt with the learned potential PET-MAD, and partly relaxed in r²SCAN with the channel's inner planes held. The barriers use this stack's line-up, HSE06 edges for the channel, and dielectric-dependent PBE0 edges for the vibrating glass. The channel is two mirrored halves, whose backs are capped with hydrogen and face each other across a gap.", "check_against_measurements": {"summary": "Barriers for holes were compared with 18 photoemission values from three groups, mostly of simple oxides on GaN. A change of insulator within one group's values was 0.63 eV off, against 1.03 eV for predicting no change, but among the metal oxides alone it was hardly better than predicting no change. Barriers for electrons failed the same check (1.6 eV off, no better than no change), and oxynitrides, the interface's own dipole and the other properties are unchecked.", "properties": {"barrier for holes": {"bar": "missed, with an error in a change of 0.63 eV, where 0.5 was allowed and predicting no change gives 1.03", "least_change_taken_as_resolved": "0.65 eV"}}, "failed": {"barrier for electrons": "an error in a change of 1.63 eV, against a bar of 0.50 and 1.60 for predicting no change"}}, "known_limit": "Against 12 measured cases on GaN and SiC, ten of this method's conduction edges were within about 0.8 eV, as often high as low. MgO's was about 3 eV too low, and that of an oxide of Al and Ti 1.5 eV too high. So a change in the barrier for electrons between insulators was no better than predicting none.", "caveats": ["By our own rule, a cell is partly crystallised if its cations' strongest Bragg peak is over half a perfect crystal's. Glassy ones have 0.15 to 0.4 of it, and some lie between.", "The hybrid's gaps of these glasses can miss those of real films by about 2 eV either way. Silica's is 9.9 eV against a measured 8.9 (Afanas'ev and Stesmans, 2000), and MgO's barriers on GaN are 2.3 eV for holes and 0.1 for electrons, against a measured 1.2 and 2.8 (Supardan and colleagues, 2019)."], "against_photoemission": "This very pair wasn't compared. In the check's Ta₂O₅ on GaN, the insulator's conduction edge over the channel's valence edge is 0.78 eV above one group's measured value, and the barrier for holes is 0.44 eV above one group's measured value. Nitrogen moves the valence edge, and this design may miss by another amount.", "quench_ps": 13.8, "partly_crystallised": false, "strongest_bragg_peak_of_the_cations": 0.262, "barriers_ev": {"electrons": 0.893, "holes": 0.398}, "r2scan_gap_at_one_k_point_ev": 2.203, "largest_force_left_ev_angstrom": 0.046, "structure_from_learned_potential": {"lattice_angstrom": [[9.567, 5.524, 0.0], [-9.567, 5.524, 0.0], [0.0, 0.0, 46.577]], "sites_fractional": [["Ga", 0.9996, 0.5002, 0.6015], ["Ga", 0.1623, 0.8294, 0.6024], ["Ga", 0.0004, 0.9996, 0.6003], ["Ga", 0.1701, 0.3328, 0.6035], ["Ga", 0.3294, 0.6647, 0.6042], ["Ga", 0.3261, 0.1591, 0.6061], ["Ga", 0.4965, 0.4968, 0.6015], ["Ga", 0.6699, 0.8352, 0.6029], ["Ga", 0.5023, 0.0009, 0.5999], ["Ga", 0.6665, 0.3338, 0.6022], ["Ga", 0.8326, 0.665, 0.6003], ["Ga", 0.837, 0.1685, 0.5998], ["N", 0.1677, 0.6667, 0.5884], ["N", 0.3315, 0.997, 0.5893], ["N", 0.1692, 0.1682, 0.5884], ["N", 0.3335, 0.5023, 0.5891], ["N", 0.499, 0.8302, 0.5899], ["N", 0.4949, 0.3272, 0.59], ["N", 0.664, 0.6651, 0.5889], ["N", 0.8327, 0.9992, 0.5869], ["N", 0.6676, 0.1687, 0.5876], ["N", 0.8311, 0.4971, 0.5875], ["N", 0.9987, 0.8307, 0.5877], ["N", 0.0061, 0.3365, 0.5887], ["Ga", 0.1674, 0.6671, 0.5467], ["Ga", 0.3324, 0.0001, 0.5471], ["Ga", 0.168, 0.1676, 0.5469], ["Ga", 0.333, 0.5005, 0.547], ["Ga", 0.4996, 0.832, 0.5471], ["Ga", 0.4986, 0.3314, 0.5474], ["Ga", 0.6662, 0.6667, 0.5467], ["Ga", 0.8332, 0.9995, 0.5459], ["Ga", 0.667, 0.1675, 0.546], ["Ga", 0.833, 0.4992, 0.5461], ["Ga", 0.0002, 0.8331, 0.5461], ["Ga", 0.0018, 0.3342, 0.5466], ["N", 0.0, 0.5, 0.5329], ["N", 0.1667, 0.8333, 0.5329], ["N", 0.0, 0.0, 0.5329], ["N", 0.1667, 0.3333, 0.5329], ["N", 0.3333, 0.6667, 0.5329], ["N", 0.3333, 0.1667, 0.5329], ["N", 0.5, 0.5, 0.5329], ["N", 0.6667, 0.8333, 0.5329], ["N", 0.5, 0.0, 0.5329], ["N", 0.6667, 0.3333, 0.5329], ["N", 0.8333, 0.6667, 0.5329], ["N", 0.8333, 0.1667, 0.5329], ["Ga", 0.0, 0.5, 0.4909], ["Ga", 0.1667, 0.8333, 0.4909], ["Ga", 0.0, 0.0, 0.4909], ["Ga", 0.1667, 0.3333, 0.4909], ["Ga", 0.3333, 0.6667, 0.4909], ["Ga", 0.3333, 0.1667, 0.4909], ["Ga", 0.5, 0.5, 0.4909], ["Ga", 0.6667, 0.8333, 0.4909], ["Ga", 0.5, 0.0, 0.4909], ["Ga", 0.6667, 0.3333, 0.4909], ["Ga", 0.8333, 0.6667, 0.4909], ["Ga", 0.8333, 0.1667, 0.4909], ["N", 0.1667, 0.6667, 0.4771], ["N", 0.3333, 1.0, 0.4771], ["N", 0.1667, 0.1667, 0.4771], ["N", 0.3333, 0.5, 0.4771], ["N", 0.5, 0.8333, 0.4771], ["N", 0.5, 0.3333, 0.4771], ["N", 0.6667, 0.6667, 0.4771], ["N", 0.8333, 1.0, 0.4771], ["N", 0.6667, 0.1667, 0.4771], ["N", 0.8333, 0.5, 0.4771], ["N", 0.0, 0.8333, 0.4771], ["N", 1.0, 0.3333, 0.4771], ["Ga", 0.1667, 0.6667, 0.4351], ["Ga", 0.3333, 1.0, 0.4351], ["Ga", 0.1667, 0.1667, 0.4351], ["Ga", 0.3333, 0.5, 0.4351], ["Ga", 0.5, 0.8333, 0.4351], ["Ga", 0.5, 0.3333, 0.4351], ["Ga", 0.6667, 0.6667, 0.4351], ["Ga", 0.8333, 1.0, 0.4351], ["Ga", 0.6667, 0.1667, 0.4351], ["Ga", 0.8333, 0.5, 0.4351], ["Ga", 0.0, 0.8333, 0.4351], ["Ga", 1.0, 0.3333, 0.4351], ["N", 0.0, 0.5, 0.4214], ["N", 0.1667, 0.8333, 0.4214], ["N", 0.0, 0.0, 0.4214], ["N", 0.1667, 0.3333, 0.4214], ["N", 0.3333, 0.6667, 0.4214], ["N", 0.3333, 0.1667, 0.4214], ["N", 0.5, 0.5, 0.4214], ["N", 0.6667, 0.8333, 0.4214], ["N", 0.5, 0.0, 0.4214], ["N", 0.6667, 0.3333, 0.4214], ["N", 0.8333, 0.6667, 0.4214], ["N", 0.8333, 0.1667, 0.4214], ["Ga", 0.0, 0.5, 0.3793], ["Ga", 0.1667, 0.8333, 0.3793], ["Ga", 0.0, 0.0, 0.3793], ["Ga", 0.1667, 0.3333, 0.3793], ["Ga", 0.3333, 0.6667, 0.3793], ["Ga", 0.3333, 0.1667, 0.3793], ["Ga", 0.5, 0.5, 0.3793], ["Ga", 0.6667, 0.8333, 0.3793], ["Ga", 0.5, 0.0, 0.3793], ["Ga", 0.6667, 0.3333, 0.3793], ["Ga", 0.8333, 0.6667, 0.3793], ["Ga", 0.8333, 0.1667, 0.3793], ["N", 0.1667, 0.6667, 0.3656], ["N", 0.3333, 1.0, 0.3656], ["N", 0.1667, 0.1667, 0.3656], ["N", 0.3333, 0.5, 0.3656], ["N", 0.5, 0.8333, 0.3656], ["N", 0.5, 0.3333, 0.3656], ["N", 0.6667, 0.6667, 0.3656], ["N", 0.8333, 1.0, 0.3656], ["N", 0.6667, 0.1667, 0.3656], ["N", 0.8333, 0.5, 0.3656], ["N", 0.0, 0.8333, 0.3656], ["N", 1.0, 0.3333, 0.3656], ["H", 0.3333, 1.0, 0.3437], ["H", 0.1667, 0.1667, 0.3437], ["H", 0.3333, 0.5, 0.3437], ["H", 0.5, 0.8333, 0.3437], ["H", 0.6667, 0.6667, 0.3437], ["H", 0.6667, 0.1667, 0.3437], ["H", 0.8333, 0.5, 0.3437], ["H", 0.0, 0.8333, 0.3437], ["H", 1.0, 0.3333, 0.3437], ["Ga", 0.9975, 0.4985, 0.0], ["Ga", 0.1635, 0.8295, 0.0001], ["Ga", 0.998, 0.9979, 0.0009], ["Ga", 0.163, 0.33, 0.0015], ["Ga", 0.3309, 0.6685, 0.0024], ["Ga", 0.33, 0.1626, 0.9994], ["Ga", 0.4976, 0.4991, 0.0016], ["Ga", 0.6645, 0.8345, 0.9994], ["Ga", 0.4998, 0.0016, 0.0004], ["Ga", 0.6633, 0.3321, 0.0009], ["Ga", 0.8311, 0.6663, 0.0004], ["Ga", 0.8295, 0.1629, 0.9981], ["N", 0.1633, 0.6643, 0.0145], ["N", 0.3306, 0.9969, 0.0137], ["N", 0.1662, 0.166, 0.0139], ["N", 0.3314, 0.4994, 0.0142], ["N", 0.4981, 0.8344, 0.014], ["N", 0.4943, 0.3311, 0.0139], ["N", 0.6635, 0.6668, 0.0134], ["N", 0.8323, 0.9991, 0.0137], ["N", 0.6669, 0.1679, 0.0139], ["N", 0.8304, 0.498, 0.0141], ["N", 0.997, 0.8308, 0.0144], ["N", 0.9958, 0.3304, 0.0128], ["Ga", 0.1659, 0.6666, 0.0561], ["Ga", 0.3331, 0.9995, 0.0556], ["Ga", 0.1671, 0.1664, 0.0558], ["Ga", 0.3333, 0.4999, 0.0562], ["Ga", 0.5004, 0.8341, 0.0559], ["Ga", 0.499, 0.3325, 0.0559], ["Ga", 0.6668, 0.6674, 0.0557], ["Ga", 0.8334, 0.0002, 0.0554], ["Ga", 0.6673, 0.1669, 0.0556], ["Ga", 0.8331, 0.4998, 0.0558], ["Ga", 0.9998, 0.833, 0.0559], ["Ga", 0.9987, 0.3326, 0.0553], ["N", 0.0, 0.5, 0.0695], ["N", 0.1667, 0.8333, 0.0695], ["N", 0.0, 0.0, 0.0695], ["N", 0.1667, 0.3333, 0.0695], ["N", 0.3333, 0.6667, 0.0695], ["N", 0.3333, 0.1667, 0.0695], ["N", 0.5, 0.5, 0.0695], ["N", 0.6667, 0.8333, 0.0695], ["N", 0.5, 0.0, 0.0695], ["N", 0.6667, 0.3333, 0.0695], ["N", 0.8333, 0.6667, 0.0695], ["N", 0.8333, 0.1667, 0.0695], ["Ga", 0.0, 0.5, 0.1115], ["Ga", 0.1667, 0.8333, 0.1115], ["Ga", 0.0, 0.0, 0.1115], ["Ga", 0.1667, 0.3333, 0.1115], ["Ga", 0.3333, 0.6667, 0.1115], ["Ga", 0.3333, 0.1667, 0.1115], ["Ga", 0.5, 0.5, 0.1115], ["Ga", 0.6667, 0.8333, 0.1115], ["Ga", 0.5, 0.0, 0.1115], ["Ga", 0.6667, 0.3333, 0.1115], ["Ga", 0.8333, 0.6667, 0.1115], ["Ga", 0.8333, 0.1667, 0.1115], ["N", 0.1667, 0.6667, 0.1253], ["N", 0.3333, 1.0, 0.1253], ["N", 0.1667, 0.1667, 0.1253], ["N", 0.3333, 0.5, 0.1253], ["N", 0.5, 0.8333, 0.1253], ["N", 0.5, 0.3333, 0.1253], ["N", 0.6667, 0.6667, 0.1253], ["N", 0.8333, 1.0, 0.1253], ["N", 0.6667, 0.1667, 0.1253], ["N", 0.8333, 0.5, 0.1253], ["N", 0.0, 0.8333, 0.1253], ["N", 1.0, 0.3333, 0.1253], ["Ga", 0.1667, 0.6667, 0.1673], ["Ga", 0.3333, 1.0, 0.1673], ["Ga", 0.1667, 0.1667, 0.1673], ["Ga", 0.3333, 0.5, 0.1673], ["Ga", 0.5, 0.8333, 0.1673], ["Ga", 0.5, 0.3333, 0.1673], ["Ga", 0.6667, 0.6667, 0.1673], ["Ga", 0.8333, 1.0, 0.1673], ["Ga", 0.6667, 0.1667, 0.1673], ["Ga", 0.8333, 0.5, 0.1673], ["Ga", 0.0, 0.8333, 0.1673], ["Ga", 1.0, 0.3333, 0.1673], ["N", 0.0, 0.5, 0.181], ["N", 0.1667, 0.8333, 0.181], ["N", 0.0, 0.0, 0.181], ["N", 0.1667, 0.3333, 0.181], ["N", 0.3333, 0.6667, 0.181], ["N", 0.3333, 0.1667, 0.181], ["N", 0.5, 0.5, 0.181], ["N", 0.6667, 0.8333, 0.181], ["N", 0.5, 0.0, 0.181], ["N", 0.6667, 0.3333, 0.181], ["N", 0.8333, 0.6667, 0.181], ["N", 0.8333, 0.1667, 0.181], ["Ga", 0.0, 0.5, 0.223], ["Ga", 0.1667, 0.8333, 0.223], ["Ga", 0.0, 0.0, 0.223], ["Ga", 0.1667, 0.3333, 0.223], ["Ga", 0.3333, 0.6667, 0.223], ["Ga", 0.3333, 0.1667, 0.223], ["Ga", 0.5, 0.5, 0.223], ["Ga", 0.6667, 0.8333, 0.223], ["Ga", 0.5, 0.0, 0.223], ["Ga", 0.6667, 0.3333, 0.223], ["Ga", 0.8333, 0.6667, 0.223], ["Ga", 0.8333, 0.1667, 0.223], ["N", 0.1667, 0.6667, 0.2368], ["N", 0.3333, 1.0, 0.2368], ["N", 0.1667, 0.1667, 0.2368], ["N", 0.3333, 0.5, 0.2368], ["N", 0.5, 0.8333, 0.2368], ["N", 0.5, 0.3333, 0.2368], ["N", 0.6667, 0.6667, 0.2368], ["N", 0.8333, 1.0, 0.2368], ["N", 0.6667, 0.1667, 0.2368], ["N", 0.8333, 0.5, 0.2368], ["N", 0.0, 0.8333, 0.2368], ["N", 1.0, 0.3333, 0.2368], ["H", 0.3333, 1.0, 0.2587], ["H", 0.1667, 0.1667, 0.2587], ["H", 0.3333, 0.5, 0.2587], ["H", 0.5, 0.8333, 0.2587], ["H", 0.6667, 0.6667, 0.2587], ["H", 0.6667, 0.1667, 0.2587], ["H", 0.8333, 0.5, 0.2587], ["H", 0.0, 0.8333, 0.2587], ["H", 1.0, 0.3333, 0.2587], ["Ta", 0.4137, 0.1726, 0.7069], ["O", 0.248, 0.2062, 0.6947], ["O", 0.373, 0.7004, 0.7963], ["O", 0.3004, 0.1208, 0.6452], ["O", 0.2625, 0.5022, 0.9066], ["Ta", 0.5591, 0.5859, 0.725], ["Ta", 0.4908, 0.1418, 0.9331], ["O", 0.0326, 0.0059, 0.9623], ["O", 0.1677, 0.5334, 0.8494], ["O", 0.1987, 0.9094, 0.758], ["O", 0.1608, 0.1226, 0.9102], ["O", 0.6277, 0.7595, 0.7421], ["Ta", 0.0913, 0.475, 0.8834], ["O", 0.861, 0.7164, 0.798], ["O", 0.1501, 0.8234, 0.6424], ["O", 0.0815, 0.9694, 0.7965], ["Ta", 0.0623, 0.1929, 0.7199], ["O", 0.8164, 0.4332, 0.7937], ["O", 0.4885, 0.8471, 0.9172], ["O", 0.278, 0.2674, 0.8556], ["O", 0.3551, 0.2118, 0.8042], ["O", 0.622, 0.9945, 0.7517], ["O", 0.6643, 0.521, 0.746], ["O", 0.4425, 0.5528, 0.8525], ["N", 0.8111, 0.4987, 0.9155], ["Ta", 0.3355, 0.386, 0.6736], ["O", 0.6822, 0.6665, 0.6898], ["O", 0.0026, 0.8254, 0.914], ["O", 0.3229, 0.6498, 0.9622], ["N", 0.2736, 0.9874, 0.6965], ["O", 0.4993, 0.4824, 0.6421], ["Ta", 0.6595, 0.4961, 0.9382], ["Ta", 0.2649, 0.1034, 0.7708], ["Ta", 0.8459, 0.0173, 0.6596], ["O", 0.7895, 0.9391, 0.7973], ["Ta", 0.1497, 0.9763, 0.9386], ["O", 0.2839, 0.6705, 0.7359], ["Ta", 0.6158, 0.5704, 0.8639], ["O", 0.9984, 0.8152, 0.6837], ["N", 0.425, 0.1764, 0.7471], ["Mg", 0.893, 0.882, 0.824], ["N", 0.9828, 0.0463, 0.6928], ["Mg", 0.6984, 0.4026, 0.7191], ["N", 0.8878, 0.1271, 0.7412], ["N", 0.4049, 0.5598, 0.6938], ["Mg", 0.358, 0.6737, 0.8377], ["O", 0.1845, 0.3496, 0.9613], ["O", 0.654, 0.8507, 0.9607], ["Mg", 0.7087, 0.5269, 0.7885], ["Mg", 0.3387, 0.9311, 0.661], ["Ta", 0.293, 0.5719, 0.7678], ["N", 0.1369, 0.8155, 0.9596], ["Ta", 0.6854, 0.9939, 0.9345], ["O", 0.5341, 0.3178, 0.9129], ["Ta", 0.3784, 0.3765, 0.8223], ["O", 0.7941, 0.9688, 0.9085], ["O", 0.1418, 0.3626, 0.7002], ["N", 0.0041, 0.0083, 0.6399], ["O", 0.5169, 0.0211, 0.6406], ["N", 0.6515, 0.1597, 0.9106], ["Mg", 0.8655, 0.8578, 0.8917], ["O", 0.2175, 0.3527, 0.6424], ["Ta", 0.9889, 0.6518, 0.6668], ["O", 0.9987, 0.52, 0.9607], ["Ta", 0.6632, 0.5243, 0.6663], ["O", 0.3588, 0.8138, 0.8639], ["Ta", 0.3226, 0.5043, 0.944], ["O", 0.8979, 0.3978, 0.8747], ["O", 0.4023, 0.8351, 0.6901], ["O", 0.4013, 0.5004, 0.7506], ["O", 0.6998, 0.8574, 0.6422], ["O", 0.1291, 0.6489, 0.9058], ["Ta", 0.6721, 0.1647, 0.6602], ["O", 0.9984, 0.531, 0.6398], ["N", 0.7417, 0.0706, 0.689], ["O", 0.6197, 0.5917, 0.9041], ["O", 0.8197, 0.6395, 0.6399], ["O", 0.5213, 0.0295, 0.961], ["N", 0.3288, 0.9935, 0.912], ["O", 0.1212, 0.6498, 0.6929], ["O", 0.8121, 0.1378, 0.9592], ["Ta", 0.7193, 0.1415, 0.7251], ["N", 0.8338, 0.1694, 0.64], ["Ta", 0.9833, 0.6543, 0.939], ["O", 0.8176, 0.5156, 0.6867], ["Ta", 0.1139, 0.1646, 0.8763], ["O", 0.6694, 0.3295, 0.6431], ["N", 0.8245, 0.3405, 0.7358], ["Ta", 0.1192, 0.0056, 0.6715], ["O", 0.3263, 0.1306, 0.9595], ["O", 0.4891, 0.5031, 0.9583], ["N", 0.5993, 0.1938, 0.6982], ["O", 0.5717, 0.4949, 0.817], ["O", 0.095, 0.4514, 0.7725], ["Mg", 0.2414, 0.8231, 0.7241], ["Ta", 0.9936, 0.8166, 0.7699], ["O", 0.7682, 0.7424, 0.856], ["Ta", 0.7186, 0.3402, 0.8914], ["N", 0.8147, 0.6392, 0.9599], ["Ta", 0.3266, 0.8238, 0.9016], ["O", 0.9925, 0.652, 0.7528], ["O", 0.0415, 0.2791, 0.8844], ["O", 0.6431, 0.4125, 0.8624], ["O", 0.2763, 0.424, 0.8007], ["N", 0.5157, 0.3899, 0.694], ["O", 0.9867, 0.9981, 0.8592], ["Ta", 0.7648, 0.9402, 0.7591], ["O", 0.1675, 0.1745, 0.7515], ["Ta", 0.2975, 0.6502, 0.6846], ["Ta", 0.9354, 0.4655, 0.7644], ["O", 0.9022, 0.8796, 0.7468], ["O", 0.3093, 0.6577, 0.6445], ["O", 0.6226, 0.3317, 0.9619]]}, "structure_after_r2scan": {"lattice_angstrom": [[9.567, 5.524, 0.0], [-9.567, 5.524, 0.0], [0.0, 0.0, 46.577]], "sites_fractional": [["Ga", 0.0003, 0.5008, 0.6021], ["Ga", 0.1646, 0.8292, 0.6017], ["Ga", 0.001, 0.0001, 0.601], ["Ga", 0.1731, 0.3338, 0.6039], ["Ga", 0.3302, 0.6642, 0.6048], ["Ga", 0.3266, 0.1596, 0.6057], ["Ga", 0.4992, 0.4994, 0.602], ["Ga", 0.6709, 0.8358, 0.6031], ["Ga", 0.5037, 0.0021, 0.6], ["Ga", 0.6683, 0.3343, 0.6017], ["Ga", 0.8341, 0.6665, 0.5999], ["Ga", 0.8378, 0.1689, 0.6], ["N", 0.1687, 0.6656, 0.5883], ["N", 0.3332, 0.9981, 0.5891], ["N", 0.1697, 0.1683, 0.5885], ["N", 0.3356, 0.5032, 0.5892], ["N", 0.4996, 0.8307, 0.5902], ["N", 0.4961, 0.329, 0.5903], ["N", 0.6658, 0.6667, 0.5887], ["N", 0.8338, 0.9997, 0.5871], ["N", 0.6689, 0.1687, 0.5872], ["N", 0.833, 0.4989, 0.5875], ["N", 0.0009, 0.8325, 0.5877], ["N", 0.0078, 0.3373, 0.5892], ["Ga", 0.1675, 0.6666, 0.5468], ["Ga", 0.3328, 0.0003, 0.547], ["Ga", 0.1678, 0.1676, 0.547], ["Ga", 0.3332, 0.5007, 0.5472], ["Ga", 0.4996, 0.832, 0.5474], ["Ga", 0.4986, 0.3319, 0.5476], ["Ga", 0.6662, 0.6669, 0.5467], ["Ga", 0.8333, 0.9996, 0.5461], ["Ga", 0.6671, 0.1673, 0.5459], ["Ga", 0.8334, 0.4995, 0.5462], ["Ga", 0.0005, 0.8336, 0.5462], ["Ga", 0.0022, 0.3345, 0.547], ["N", 0.0, 0.5, 0.5329], ["N", 0.1667, 0.8333, 0.5329], ["N", 0.0, 0.0, 0.5329], ["N", 0.1667, 0.3333, 0.5329], ["N", 0.3333, 0.6667, 0.5329], ["N", 0.3333, 0.1667, 0.5329], ["N", 0.5, 0.5, 0.5329], ["N", 0.6667, 0.8333, 0.5329], ["N", 0.5, 0.0, 0.5329], ["N", 0.6667, 0.3333, 0.5329], ["N", 0.8333, 0.6667, 0.5329], ["N", 0.8333, 0.1667, 0.5329], ["Ga", 0.0, 0.5, 0.4909], ["Ga", 0.1667, 0.8333, 0.4909], ["Ga", 0.0, 0.0, 0.4909], ["Ga", 0.1667, 0.3333, 0.4909], ["Ga", 0.3333, 0.6667, 0.4909], ["Ga", 0.3333, 0.1667, 0.4909], ["Ga", 0.5, 0.5, 0.4909], ["Ga", 0.6667, 0.8333, 0.4909], ["Ga", 0.5, 0.0, 0.4909], ["Ga", 0.6667, 0.3333, 0.4909], ["Ga", 0.8333, 0.6667, 0.4909], ["Ga", 0.8333, 0.1667, 0.4909], ["N", 0.1667, 0.6667, 0.4771], ["N", 0.3333, 1.0, 0.4771], ["N", 0.1667, 0.1667, 0.4771], ["N", 0.3333, 0.5, 0.4771], ["N", 0.5, 0.8333, 0.4771], ["N", 0.5, 0.3333, 0.4771], ["N", 0.6667, 0.6667, 0.4771], ["N", 0.8333, 1.0, 0.4771], ["N", 0.6667, 0.1667, 0.4771], ["N", 0.8333, 0.5, 0.4771], ["N", 0.0, 0.8333, 0.4771], ["N", 1.0, 0.3333, 0.4771], ["Ga", 0.1667, 0.6667, 0.4351], ["Ga", 0.3333, 1.0, 0.4351], ["Ga", 0.1667, 0.1667, 0.4351], ["Ga", 0.3333, 0.5, 0.4351], ["Ga", 0.5, 0.8333, 0.4351], ["Ga", 0.5, 0.3333, 0.4351], ["Ga", 0.6667, 0.6667, 0.4351], ["Ga", 0.8333, 1.0, 0.4351], ["Ga", 0.6667, 0.1667, 0.4351], ["Ga", 0.8333, 0.5, 0.4351], ["Ga", 0.0, 0.8333, 0.4351], ["Ga", 1.0, 0.3333, 0.4351], ["N", 0.0, 0.5, 0.4214], ["N", 0.1667, 0.8333, 0.4214], ["N", 0.0, 0.0, 0.4214], ["N", 0.1667, 0.3333, 0.4214], ["N", 0.3333, 0.6667, 0.4214], ["N", 0.3333, 0.1667, 0.4214], ["N", 0.5, 0.5, 0.4214], ["N", 0.6667, 0.8333, 0.4214], ["N", 0.5, 0.0, 0.4214], ["N", 0.6667, 0.3333, 0.4214], ["N", 0.8333, 0.6667, 0.4214], ["N", 0.8333, 0.1667, 0.4214], ["Ga", 0.0, 0.5, 0.3793], ["Ga", 0.1667, 0.8333, 0.3793], ["Ga", 0.0, 0.0, 0.3793], ["Ga", 0.1667, 0.3333, 0.3793], ["Ga", 0.3333, 0.6667, 0.3793], ["Ga", 0.3333, 0.1667, 0.3793], ["Ga", 0.5, 0.5, 0.3793], ["Ga", 0.6667, 0.8333, 0.3793], ["Ga", 0.5, 0.0, 0.3793], ["Ga", 0.6667, 0.3333, 0.3793], ["Ga", 0.8333, 0.6667, 0.3793], ["Ga", 0.8333, 0.1667, 0.3793], ["N", 0.1667, 0.6667, 0.3656], ["N", 0.3333, 1.0, 0.3656], ["N", 0.1667, 0.1667, 0.3656], ["N", 0.3333, 0.5, 0.3656], ["N", 0.5, 0.8333, 0.3656], ["N", 0.5, 0.3333, 0.3656], ["N", 0.6667, 0.6667, 0.3656], ["N", 0.8333, 1.0, 0.3656], ["N", 0.6667, 0.1667, 0.3656], ["N", 0.8333, 0.5, 0.3656], ["N", 0.0, 0.8333, 0.3656], ["N", 1.0, 0.3333, 0.3656], ["H", 0.3333, 1.0, 0.3437], ["H", 0.1667, 0.1667, 0.3437], ["H", 0.3333, 0.5, 0.3437], ["H", 0.5, 0.8333, 0.3437], ["H", 0.6667, 0.6667, 0.3437], ["H", 0.6667, 0.1667, 0.3437], ["H", 0.8333, 0.5, 0.3437], ["H", 0.0, 0.8333, 0.3437], ["H", 1.0, 0.3333, 0.3437], ["Ga", 0.9989, 0.5006, 0.0002], ["Ga", 0.1648, 0.831, 0.9996], ["Ga", 0.0001, 0.9998, 0.0008], ["Ga", 0.1652, 0.3322, 0.0011], ["Ga", 0.3325, 0.6699, 0.0023], ["Ga", 0.3317, 0.1641, 0.9993], ["Ga", 0.4995, 0.5005, 0.0014], ["Ga", 0.6662, 0.8364, 0.9994], ["Ga", 0.5015, 0.0035, 0.0003], ["Ga", 0.6648, 0.3337, 0.0007], ["Ga", 0.8324, 0.6675, 0.0001], ["Ga", 0.8312, 0.1646, 0.9981], ["N", 0.1651, 0.6662, 0.0145], ["N", 0.3322, 0.9985, 0.0137], ["N", 0.1683, 0.1682, 0.0139], ["N", 0.3334, 0.5011, 0.0142], ["N", 0.4997, 0.8362, 0.014], ["N", 0.4959, 0.3325, 0.0139], ["N", 0.665, 0.6684, 0.0134], ["N", 0.8342, 0.0008, 0.0136], ["N", 0.6687, 0.1697, 0.0139], ["N", 0.8316, 0.4994, 0.0141], ["N", 0.9985, 0.8322, 0.0143], ["N", 0.998, 0.3323, 0.0127], ["Ga", 0.1661, 0.667, 0.056], ["Ga", 0.3331, 0.9995, 0.0555], ["Ga", 0.1673, 0.1668, 0.0557], ["Ga", 0.3335, 0.5, 0.0561], ["Ga", 0.5005, 0.8344, 0.0558], ["Ga", 0.4991, 0.3327, 0.0558], ["Ga", 0.667, 0.6675, 0.0556], ["Ga", 0.8336, 0.0004, 0.0554], ["Ga", 0.6675, 0.1672, 0.0556], ["Ga", 0.8331, 0.4999, 0.0557], ["Ga", 0.9999, 0.8331, 0.0557], ["Ga", 0.999, 0.3328, 0.0552], ["N", 0.0, 0.5, 0.0695], ["N", 0.1667, 0.8333, 0.0695], ["N", 0.0, 0.0, 0.0695], ["N", 0.1667, 0.3333, 0.0695], ["N", 0.3333, 0.6667, 0.0695], ["N", 0.3333, 0.1667, 0.0695], ["N", 0.5, 0.5, 0.0695], ["N", 0.6667, 0.8333, 0.0695], ["N", 0.5, 0.0, 0.0695], ["N", 0.6667, 0.3333, 0.0695], ["N", 0.8333, 0.6667, 0.0695], ["N", 0.8333, 0.1667, 0.0695], ["Ga", 0.0, 0.5, 0.1115], ["Ga", 0.1667, 0.8333, 0.1115], ["Ga", 0.0, 0.0, 0.1115], ["Ga", 0.1667, 0.3333, 0.1115], ["Ga", 0.3333, 0.6667, 0.1115], ["Ga", 0.3333, 0.1667, 0.1115], ["Ga", 0.5, 0.5, 0.1115], ["Ga", 0.6667, 0.8333, 0.1115], ["Ga", 0.5, 0.0, 0.1115], ["Ga", 0.6667, 0.3333, 0.1115], ["Ga", 0.8333, 0.6667, 0.1115], ["Ga", 0.8333, 0.1667, 0.1115], ["N", 0.1667, 0.6667, 0.1253], ["N", 0.3333, 1.0, 0.1253], ["N", 0.1667, 0.1667, 0.1253], ["N", 0.3333, 0.5, 0.1253], ["N", 0.5, 0.8333, 0.1253], ["N", 0.5, 0.3333, 0.1253], ["N", 0.6667, 0.6667, 0.1253], ["N", 0.8333, 1.0, 0.1253], ["N", 0.6667, 0.1667, 0.1253], ["N", 0.8333, 0.5, 0.1253], ["N", 0.0, 0.8333, 0.1253], ["N", 1.0, 0.3333, 0.1253], ["Ga", 0.1667, 0.6667, 0.1673], ["Ga", 0.3333, 1.0, 0.1673], ["Ga", 0.1667, 0.1667, 0.1673], ["Ga", 0.3333, 0.5, 0.1673], ["Ga", 0.5, 0.8333, 0.1673], ["Ga", 0.5, 0.3333, 0.1673], ["Ga", 0.6667, 0.6667, 0.1673], ["Ga", 0.8333, 1.0, 0.1673], ["Ga", 0.6667, 0.1667, 0.1673], ["Ga", 0.8333, 0.5, 0.1673], ["Ga", 0.0, 0.8333, 0.1673], ["Ga", 1.0, 0.3333, 0.1673], ["N", 0.0, 0.5, 0.181], ["N", 0.1667, 0.8333, 0.181], ["N", 0.0, 0.0, 0.181], ["N", 0.1667, 0.3333, 0.181], ["N", 0.3333, 0.6667, 0.181], ["N", 0.3333, 0.1667, 0.181], ["N", 0.5, 0.5, 0.181], ["N", 0.6667, 0.8333, 0.181], ["N", 0.5, 0.0, 0.181], ["N", 0.6667, 0.3333, 0.181], ["N", 0.8333, 0.6667, 0.181], ["N", 0.8333, 0.1667, 0.181], ["Ga", 0.0, 0.5, 0.223], ["Ga", 0.1667, 0.8333, 0.223], ["Ga", 0.0, 0.0, 0.223], ["Ga", 0.1667, 0.3333, 0.223], ["Ga", 0.3333, 0.6667, 0.223], ["Ga", 0.3333, 0.1667, 0.223], ["Ga", 0.5, 0.5, 0.223], ["Ga", 0.6667, 0.8333, 0.223], ["Ga", 0.5, 0.0, 0.223], ["Ga", 0.6667, 0.3333, 0.223], ["Ga", 0.8333, 0.6667, 0.223], ["Ga", 0.8333, 0.1667, 0.223], ["N", 0.1667, 0.6667, 0.2368], ["N", 0.3333, 1.0, 0.2368], ["N", 0.1667, 0.1667, 0.2368], ["N", 0.3333, 0.5, 0.2368], ["N", 0.5, 0.8333, 0.2368], ["N", 0.5, 0.3333, 0.2368], ["N", 0.6667, 0.6667, 0.2368], ["N", 0.8333, 1.0, 0.2368], ["N", 0.6667, 0.1667, 0.2368], ["N", 0.8333, 0.5, 0.2368], ["N", 0.0, 0.8333, 0.2368], ["N", 1.0, 0.3333, 0.2368], ["H", 0.3333, 1.0, 0.2587], ["H", 0.1667, 0.1667, 0.2587], ["H", 0.3333, 0.5, 0.2587], ["H", 0.5, 0.8333, 0.2587], ["H", 0.6667, 0.6667, 0.2587], ["H", 0.6667, 0.1667, 0.2587], ["H", 0.8333, 0.5, 0.2587], ["H", 0.0, 0.8333, 0.2587], ["H", 1.0, 0.3333, 0.2587], ["Ta", 0.4214, 0.1915, 0.7066], ["O", 0.2616, 0.2298, 0.6945], ["O", 0.3707, 0.7179, 0.797], ["O", 0.2994, 0.115, 0.6446], ["O", 0.2658, 0.5098, 0.9067], ["Ta", 0.5655, 0.6071, 0.727], ["Ta", 0.4964, 0.1478, 0.9331], ["O", 0.0375, 0.0096, 0.9624], ["O", 0.173, 0.5405, 0.8497], ["O", 0.2061, 0.9279, 0.7571], ["O", 0.1708, 0.1315, 0.9104], ["O", 0.6345, 0.7775, 0.7458], ["Ta", 0.0935, 0.4793, 0.8832], ["O", 0.8732, 0.7346, 0.7982], ["O", 0.1564, 0.8167, 0.6414], ["O", 0.093, 0.9876, 0.7961], ["Ta", 0.0739, 0.2199, 0.7198], ["O", 0.8275, 0.4504, 0.7928], ["O", 0.4919, 0.8518, 0.9178], ["O", 0.2903, 0.2854, 0.8559], ["O", 0.3651, 0.2321, 0.8032], ["O", 0.6344, 0.017, 0.7532], ["O", 0.6719, 0.5388, 0.7464], ["O", 0.4545, 0.5716, 0.8529], ["N", 0.8167, 0.5023, 0.9152], ["Ta", 0.3486, 0.41, 0.674], ["O", 0.6983, 0.7057, 0.6931], ["O", 0.0084, 0.8318, 0.9139], ["O", 0.3277, 0.6526, 0.9622], ["N", 0.2802, 0.0065, 0.6968], ["O", 0.5113, 0.5067, 0.6426], ["Ta", 0.663, 0.5005, 0.9375], ["Ta", 0.2725, 0.1213, 0.7703], ["Ta", 0.8429, 0.0195, 0.6605], ["O", 0.8062, 0.9641, 0.798], ["Ta", 0.1542, 0.9813, 0.9382], ["O", 0.2899, 0.6865, 0.7362], ["Ta", 0.625, 0.5827, 0.8637], ["O", 0.0101, 0.832, 0.6829], ["N", 0.4335, 0.1938, 0.7465], ["Mg", 0.9062, 0.8986, 0.8239], ["N", 0.9935, 0.0713, 0.6931], ["Mg", 0.7041, 0.421, 0.7182], ["N", 0.899, 0.1494, 0.7409], ["N", 0.4191, 0.5841, 0.6949], ["Mg", 0.3624, 0.6848, 0.8382], ["O", 0.191, 0.356, 0.9612], ["O", 0.6572, 0.8543, 0.9609], ["Mg", 0.7202, 0.5448, 0.7886], ["Mg", 0.3381, 0.9496, 0.6603], ["Ta", 0.2977, 0.5893, 0.7685], ["N", 0.1424, 0.819, 0.9591], ["Ta", 0.6891, 0.9975, 0.9347], ["O", 0.5382, 0.3217, 0.9127], ["Ta", 0.3891, 0.3936, 0.8224], ["O", 0.7973, 0.9721, 0.9087], ["O", 0.1575, 0.3906, 0.6992], ["N", 0.0032, 0.0128, 0.6406], ["O", 0.5181, 0.0254, 0.6407], ["N", 0.6562, 0.1655, 0.9108], ["Mg", 0.8772, 0.8704, 0.8911], ["O", 0.2278, 0.3527, 0.6423], ["Ta", 0.9979, 0.6641, 0.6657], ["O", 0.0015, 0.5255, 0.9611], ["Ta", 0.6772, 0.5694, 0.6683], ["O", 0.36, 0.8219, 0.865], ["Ta", 0.3293, 0.5092, 0.9436], ["O", 0.9002, 0.4008, 0.8735], ["O", 0.3952, 0.8453, 0.689], ["O", 0.4068, 0.5167, 0.7519], ["O", 0.7, 0.8569, 0.6424], ["O", 0.1291, 0.6516, 0.9057], ["Ta", 0.673, 0.1703, 0.6601], ["O", 0.9943, 0.5311, 0.6403], ["N", 0.744, 0.0752, 0.69], ["O", 0.6216, 0.5952, 0.9044], ["O", 0.8286, 0.6584, 0.6397], ["O", 0.5261, 0.035, 0.9612], ["N", 0.3326, 0.998, 0.9126], ["O", 0.1184, 0.6545, 0.6936], ["O", 0.8164, 0.1417, 0.9593], ["Ta", 0.7252, 0.1569, 0.7251], ["N", 0.8327, 0.1675, 0.6402], ["Ta", 0.9851, 0.6566, 0.9388], ["O", 0.8197, 0.5389, 0.6863], ["Ta", 0.1264, 0.1769, 0.8764], ["O", 0.6786, 0.3278, 0.6415], ["N", 0.8309, 0.3579, 0.7345], ["Ta", 0.1219, 0.0244, 0.6725], ["O", 0.3302, 0.1351, 0.9596], ["O", 0.4944, 0.5057, 0.9589], ["N", 0.6053, 0.207, 0.6978], ["O", 0.5838, 0.5119, 0.8177], ["O", 0.1006, 0.4626, 0.7715], ["Mg", 0.2502, 0.8405, 0.7235], ["Ta", 0.0023, 0.8339, 0.7693], ["O", 0.7801, 0.7536, 0.8563], ["Ta", 0.7235, 0.3453, 0.8904], ["N", 0.8181, 0.6437, 0.9596], ["Ta", 0.3278, 0.8265, 0.9027], ["O", 0.999, 0.6688, 0.7522], ["O", 0.047, 0.2848, 0.8848], ["O", 0.6475, 0.4212, 0.8626], ["O", 0.2875, 0.4465, 0.8022], ["N", 0.5295, 0.4175, 0.694], ["O", 0.9997, 0.0104, 0.8595], ["Ta", 0.7776, 0.9623, 0.76], ["O", 0.1769, 0.1949, 0.7508], ["Ta", 0.2973, 0.6585, 0.6851], ["Ta", 0.9436, 0.482, 0.7631], ["O", 0.91, 0.8985, 0.7468], ["O", 0.3074, 0.6494, 0.645], ["O", 0.6269, 0.3367, 0.9618]]}, "definitions": "The barrier for holes is the channel's valence edge less the insulator's, and that for electrons is the insulator's conduction edge less the channel's. By our own rule, the glass's valence edge passes over one filled level for every 20 anions, which in oxides usually puts it 0.2 to 0.7 eV under the highest, and with nitrogen can put it further. Its conduction edge passes over up to as many empty levels that are spread over fewer than ten atoms.", "run_times": ["r²SCAN and HSE06 on the channel's crystal (4 atoms): 11 s on 16 vCPUs (Intel Xeon).", "melt, quench and vibrations of the glass with PET-MAD, 6 runs (105 atoms): 1,422 to 2,024 s each on 4 vCPUs (AMD EPYC).", "r²SCAN relaxation of the glass in the DFT code, 6 runs (105 atoms): 217 to 990 s each on 16 vCPUs (Intel Xeon).", "levels of the glass in the DFT code, once with HSE06 and twice with dielectric-dependent PBE0, 6 runs (105 atoms): 327 to 1,261 s each on 16 vCPUs (Intel Xeon).", "melt and quench of the insulator on the channel with PET-MAD, 10 runs (281 atoms): 540 to 1,543 s each on 16 vCPUs (AMD EPYC, Intel Xeon).", "r²SCAN relaxation of the stack in the DFT code, 10 runs (371 atoms): 435 to 1,227 s each on 16 vCPUs (Intel Xeon)."]}